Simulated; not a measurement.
{"formula": "PbTe", "space_group": "Fm-3m", "property": "spin–orbit splittings at the band edges", "method": {"name": "r²SCAN with spin–orbit coupling", "program": "dft", "known_error": "In our tests on 11 semiconductors with no atom heavier than tellurium, r²SCAN's split-off energies were typically 5% under the measured ones (in Carrier and Wei, arXiv:cond-mat/0403409), while its gaps are usually too narrow, and its spin splittings have had only one test against measurement (Sakano et al., arXiv:1205.3005)."}, "notes": ["The bands, and so the gap, were made self-consistent with spin–orbit coupling, with no atom moved.", "The crystal has an inversion, which with time reversal keeps every level twofold, so no band's spins are split.", "The remaining notes are on the crystal's structure and ground state.", "The ground state's two gaps alone don't show whether spin–orbit coupling has inverted the bands.", "Without spin–orbit coupling, the gap in r²SCAN+rVV10 of a compound of Pb, Bi or Po can be far wider than the real one, as it is in PbTe and Bi₂Te₃.", "With spin–orbit coupling a gap in r²SCAN+rVV10 is usually too narrow, unless the bands are inverted, so it needn't be nearer the real one than the gap without."], "caution": "Some of these results are doubtful; see the notes after them.", "structure": {"cell": {"a": 6.492}, "sites": [["Pb", "4a", 0, 0, 0], ["Te", "4b", 0.5, 0.5, 0.5]], "relaxed_in": "r²SCAN+rVV10", "starting_structure": "a measured one from the Crystallography Open Database"}, "values": {"r²SCAN_gap_without_the_coupling_eV": 1.05, "r²SCAN_gap_with_the_coupling_eV": 0.1, "valence_top_at": "L", "conduction_bottom_at": "L", "valence_spin_splitting_meV": 0, "valence_spin_splitting_coefficient_α_eV_Å": 0, "conduction_spin_splitting_meV": 0, "conduction_spin_splitting_coefficient_α_eV_Å": 0}, "measured": ["The measured band gap is 0.19 eV, at 4 K, taken here to be of the form with space group Fm-3m (quoted by Romero et al., arXiv:0808.3152, 2008).", "A measured gap includes the effects of vibrations and of spin–orbit coupling, which usually narrow it, and an optical one is lower again by the exciton's binding. Where the gap is indirect, a value that isn't said to be direct or indirect may be the lowest direct gap.", "Measured: band gap 0.31 eV (cubic, 298 K).", "Measured: band gap 0.19 eV (rock salt, 4 K, earlier experiment).", "Measured: band gap 0.29 eV (bulk)."], "ground_state": {"method": "r²SCAN+rVV10", "program": "dft", "energy_above_hull_meV_per_atom": 0, "magnetic_order": "none"}, "notes_on_the_results": {"notes": ["In so narrow a gap the coupling may have inverted the bands, which this calculation doesn't check.", "Without the coupling, the valence edge at L has three levels within 982 meV. With it, the second pair of levels there lies 844 meV lower than the first, and the third 1.43 eV lower. The closest fit to one threefold level has a split-off energy of 752 meV. That doesn't count as a value, since levels so far apart may be unrelated, and fit by chance.", "Without the coupling, the conduction edge at L has three levels within 401 meV. With it, the second pair of levels there lies 1.37 eV higher than the first, and the third 1.77 eV higher. The closest fit to one threefold level has a split-off energy of 1.53 eV. That doesn't count as a value, since levels so far apart may be unrelated, and fit by chance."]}, "run_times": {"this_property": ["r²SCAN single point, 2 runs (2 atoms): 1 s (5×5×5 k-mesh) and 2 s (8×8×8 k-mesh) on 4 vCPUs (Intel Xeon).", "r²SCAN single point with band energies, 2 runs (2 atoms, 5×5×5 k-mesh): 1 s (bands at 13 k-points) and 2 s (bands at 47 k-points) on 4 vCPUs (Intel Xeon).", "r²SCAN+SOC single point with band energies (2 atoms, 5×5×5 k-mesh, with a search for the band edges): 10 s on 4 vCPUs (Intel Xeon).", "Together these used 64 vCPU-seconds."]}}